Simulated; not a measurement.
{"formula": "PbSe", "space_group": "Fm-3m", "property": "a first look at the phonon spectrum and its stability", "method": {"name": "harmonic phonons in a learned potential, starting from the crystal as relaxed in r²SCAN+rVV10", "program": "the learned potential PET-OMat", "settings": {"potential": "PET-OMat"}, "run_in": "PET-OMat", "by_quantity": ["standard entropy: PET-OMat, harmonic, on a structure that the potential relaxed and DFT didn't, at 298 K", "heat capacity: PET-OMat, harmonic, at constant volume, on a structure that the potential relaxed and DFT didn't, at 298 K", "highest phonon at Γ without LO–TO splitting: PET-OMat, harmonic, on a structure that the potential relaxed and DFT didn't"], "in_general": "The potential, and not DFT, relaxes the crystal. Force constants come from moving each atom in a supercell. A potential has no electric fields or spins, so the LO–TO splitting is missing. In PET-MAD, 14 of 217 non-magnetic crystals known at room temperature have imaginary modes, and nine in ten of the stable ones' entropies lie within 8% of measured ones (CRC Handbook; Robie and Hemingway, 1995). The potential gives the forces, and no DFT is run. Our own scripts relax the crystal, and find the force constants and frequencies at the calculated wavevectors. phonopy interpolates, and the scripts sum over its modes."}, "notes": ["Dispersion: every mode's frequency in cm⁻¹ along three lines from Γ, in the reciprocal axes of the conventional cell, up to the wave that doubles the primitive cell. A point with * is interpolated."], "structure": {"cell": {"a": 6.14}, "sites": [["Pb", "4a", 0, 0, 0], ["Se", "4b", 0.5, 0.5, 0.5]], "relaxed_in": "r²SCAN+rVV10", "starting_structure": "a measured one from the Crystallography Open Database"}, "values": {"has_no_imaginary_phonon_by_a_learned_potential": true, "lowest_optical_phonon_at_Γ_(negative_if_imaginary)_by_a_learned_potential_in_cm⁻¹": 27, "highest_phonon_at_Γ_without_the_LO_shift_by_a_learned_potential_in_cm⁻¹": 27, "lowest_phonon_among_the_waves_that_double_the_cell_(negative_if_imaginary)_by_a_learned_potential_in_cm⁻¹": 30, "most_imaginary_phonon_(negative_or_0_if_there_is_none)_by_a_learned_potential_in_cm⁻¹": 0, "top_of_the_phonon_spectrum_by_a_learned_potential_in_cm⁻¹": 147, "mean_phonon_frequency_by_a_learned_potential_in_cm⁻¹": 74, "ratio_of_the_lowest_phonon_gap's_upper_edge_to_its_lower_(1_if_there_is_no_gap)_by_a_learned_potential": 1, "zero-point_energy_by_a_learned_potential_in_meV_per_atom": 13.8, "vibrational_entropy_at_298_K_by_a_learned_potential_in_J/(K·mol_of_atoms)": 53.4, "harmonic_heat_capacity_at_298_K_by_a_learned_potential_in_J/(K·mol_of_atoms)": 24.6}, "notes_on_the_results": {"notes": ["Harmonic phonons in the learned potential PET-OMat, which learned PBE, from moving each atom in a supercell at least 21 Å across. The potential itself relaxed the crystal, to 30.02 Å³ per atom, and every value here is for that structure, which DFT didn't relax. The potential has no electric fields, so a polar insulator's LO–TO splitting is missing, and the top of its spectrum may be too low.", "Stability: no mode is imaginary at the wavevectors that were calculated, and the interpolation finds none between them, though it can miss a weak instability to a uniform strain.", "At Γ the optical modes are at 27 (×3) cm⁻¹. The whole spectrum's top is 147 cm⁻¹.", "On the zone's boundary, where a wave doubles the cell, the lowest mode at each point is 30 cm⁻¹ at X and 49 cm⁻¹ at L. The softest has 98% of its kinetic energy on Pb, and moves the atoms mostly across the wavevector. Pb moves furthest.", "The spectrum has no gap wider than 6 cm⁻¹.", "The mean frequency is 74 cm⁻¹. By element it is 51 for Pb and 98 for Se. At 298 K the root-mean-square displacement along one axis is 0.141 Å for Pb and 0.118 Å for Se.", "The zero-point energy is 13.8 meV per atom, and the vibrational free energy, with it, is −87 meV per atom at 298 K, −284 at 600 K and −606 at 1000 K. At 298 K the entropy is 53.4 and the heat capacity at constant volume 24.6 J/(K·mol of atoms), which is 99% of 3R. These leave out anharmonicity, thermal expansion and any part of the electrons or spins.", "Along (ζ, 0, 0), ζ = 0: 0 (×3), 27 (×3); ζ = 1/4*: 19 (×2), 41 (×2), 42, 121; ζ = 1/2: 26 (×2), 52 (×2), 68, 128; ζ = 3/4*: 29 (×2), 57, 58 (×2), 105; ζ = 1: 30 (×2), 41, 60 (×2), 78.", "Along (ζ, ζ, 0), ζ = 0: as above; ζ = 1/4: 22, 31, 45, 53, 92, 139; ζ = 1/2: 36, 47, 66, 82, 111, 132; ζ = 3/4: 40, 42, 61, 76, 96, 114; ζ = 1: 30 (×2), 41, 60 (×2), 78.", "Along (ζ, ζ, ζ), ζ = 0: as above; ζ = 1/8*: 21 (×2), 32, 61 (×2), 102; ζ = 1/4*: 35 (×2), 59, 95 (×2), 145; ζ = 3/8*: 45 (×2), 85, 109 (×2), 143; ζ = 1/2: 49 (×2), 96, 112 (×2), 139."]}, "run_times": {"this_calculation": ["The learned potential PET-OMat, relaxation, and finite-displacement phonons in a supercell (256 atoms, 12 displacements): 18 s on 4 vCPUs (AMD EPYC).", "phonopy, phonon spectrum and thermal properties from given force constants (2 atoms): 2 s on 4 vCPUs (AMD EPYC).", "phonopy, phonon dispersion from given force constants (2 atoms): 1 s on 4 vCPUs (AMD EPYC).", "Together these used 84 vCPU-seconds."]}}